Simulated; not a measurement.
{"formula": "TiOBr", "space_group": "Pmmn", "property": "relaxed structure and ground state", "method": {"name": "r²SCAN0", "program": "dft", "in_general": "The crystal is relaxed with density functional theory in a plane-wave PAW code, using r²SCAN0, a hybrid of r²SCAN with a quarter of exact exchange, with spin. DFT starts from a learned potential's guess (PET-MAD or PET-OMat) where that lies near the starting structure, and from the starting structure too where the guess goes far. A few collinear magnetic orders are tried wherever a moment survives, and the relaxation keeps the starting symmetry unless such an order lowers it. All this is at 0 K, for perfectly ordered crystals, without zero-point energy, spin–orbit coupling, a Hubbard U or long-range dispersion forces. Here r²SCAN relaxes each crystal first and searches its magnetic orders. r²SCAN0 then relaxes it again on a coarser k-mesh, and its energy is corrected to the usual mesh by the change that r²SCAN shows between the two. In HSE06, where we tested it, that leaves an error of about 2 meV per atom in an insulator, and up to 20 in a metal. Where both functionals give a crystal no moments and a gap of over 0.15 eV, and r²SCAN shows that the coarser mesh displaces its structure, that is corrected in the same way."}, "caution": "Some of these results are doubtful; see the notes after them.", "structure": {"origin_choice": 2, "cell": {"a": 3.514, "b": 3.763, "c": 8.794}, "sites": [["Ti", "2a", 0.25, 0.25, 0.1057], ["O", "2b", 0.25, 0.75, 0.0465], ["Br", "2b", 0.25, 0.75, 0.6834]], "relaxed_in": "r²SCAN0", "starting_structure": "a measured one from the Crystallography Open Database", "before_relaxation": {"space_group": "Pmmn", "origin_choice": 2, "cell": {"a": 3.487, "b": 3.787, "c": 8.529}, "sites": [["Ti", "2a", 0.25, 0.25, 0.1108], ["O", "2b", 0.25, 0.75, 0.055], ["Br", "2b", 0.25, 0.75, 0.672]]}}, "values": {"volume_Å3_per_atom": 19.38, "density_g_per_cm3": 4.11, "formation_energy_eV_per_atom": -2.642, "band_gap_eV": 3.43, "least_direct_gap_eV": 3.54, "magnetic_order": "antiferromagnetic", "net_spin_moment_μB_per_formula_unit": 0.0, "largest_atomic_spin_moment_μB": 0.69}, "measured": ["Measured at an unlisted temperature: a = 3.487 Å, b = 3.787 Å and c = 8.529 Å (Zeitschrift für anorganische und allgemeine Chemie 387, 137, 1972; COD 1523160). The relaxed volume is 3.2% larger. In the measured cell, the relaxed fractional coordinates put every atom within 0.10 Å of its measured place."], "notes_on_the_results": {"notes": ["Relaxed TiOBr: space group Pmmn, 6 atoms in the primitive cell, 19.38 Å³ per atom, 4.11 g/cm³", "Neighbours: Ti has 4 O (2 at 1.95 and 2 at 2.21 Å, the nearest two 149° apart) and 2 Br at 2.55 Å [TiO₄Br₂ octahedron, uneven bonds, angles 81 to 105°]. O has 4 Ti (2 at 1.95 and 2 at 2.21 Å, the nearest two 149° apart). Br has 2 Ti at 2.55 Å (87° apart). The shortest Ti–Ti distance is 3.18 Å.", "The strongest bonds, judged by their lengths, form layers, and the shortest contact between those is Br–Br at 4.13 Å.", "DFT ends in this structure from the starting structure. From a learned potential's guess it ends in another form, which isn't clearly lower. The other start was tried in r²SCAN alone.", "Formation energy: −2.642 eV per atom, from ω-Ti (space group P6/mmm, ferrimagnetic in the lowest state that our search found in r²SCAN0, unlike the real metal; r²SCAN0 puts this form 99 meV per atom lower than hcp Ti), O₂ molecules and solid Br₂ (space group Cmce).", "Magnetism: antiferromagnetic, with no net moment. Spins are opposed in half of the Ti–Ti pairs at 3.18 Å and in all at 3.51 Å. The spins form alternating (102) layers, 2.7 Å apart. The pairs that O bridges at over 140° are Ti–O–Ti at 3.76 Å (149°), all parallel. The moments within atomic spheres, whose radii are about 0.4 of each atom's shortest bond and so grow with it, are Ti ±0.69 μB. r²SCAN searched the magnetic orders from ten collinear starts, and its best with opposed spins was then relaxed in r²SCAN0, as were parallel spins. In r²SCAN0 it lies 3.9 meV per Ti below them. In r²SCAN itself, the best order with opposed spins lies 11.6 meV per Ti below parallel spins. The parallel state has little or no gap there.", "r²SCAN had relaxed the crystal to 19.40 Å³ per atom.", "Band gap (r²SCAN0): 3.43 eV, indirect. The least direct gap is 3.54 eV. That is in the zone of the magnetic cell, which is twice as large as the crystal's primitive cell and folds its bands. On this structure r²SCAN's gap is 0.23 eV, and its least direct gap is 0.34 eV."]}, "run_times": {"this_calculation": ["r²SCAN single point, 32 runs: from 4 s (6 atoms, 168 k-points, light settings) to 16 s (12 atoms, 96 k-points, spin-polarised, light settings) on 4 vCPUs, summing to 4.5 min.", "r²SCAN single point, 4 runs (spin-polarised): from 13 s (24 atoms, 48 k-points, light settings) to 14 s (24 atoms, 54 k-points, light settings) on 16 vCPUs, summing to 54 s.", "r²SCAN relaxation, 2 runs (6 atoms): 17 s (144 k-points, spin-polarised, 6 steps) and 21 s (336 k-points, 9 steps) on 4 vCPUs (AMD EPYC).", "r²SCAN relaxation, 10 runs: from 7 s (6 atoms, 294 k-points, spin-polarised, 5 steps) to 57 s (12 atoms, 360 k-points, spin-polarised, 6 steps) on 16 vCPUs, summing to 4.0 min.", "r²SCAN0 single point, 3 runs (spin-polarised): from 22 s (12 atoms, 36 k-points) to 58 s (12 atoms, 54 k-points) on 16 vCPUs (AMD EPYC), summing to 2.1 min.", "PBEsol+U single point, 4 runs (spin-polarised): from 3 s (6 atoms, 24 k-points) to 4 s (12 atoms, 12 k-points) on 4 vCPUs (AMD EPYC), summing to 14 s.", "PBEsol+U search for the lowest filling of the orbitals, 2 runs (spin-polarised, light settings): 10 s (6 atoms, 24 k-points) and 24 s (12 atoms, 12 k-points) on 4 vCPUs (AMD EPYC).", "r²SCAN0 single point, 2 runs (spin-polarised): 79 s (6 atoms, 108 k-points) and 3.4 min (12 atoms, 54 k-points) on 16 vCPUs.", "r²SCAN0 relaxation, 2 runs (spin-polarised): 2.1 min (6 atoms, 108 k-points, 7 steps) and 3.1 min (12 atoms, 54 k-points, 6 steps) on 16 vCPUs.", "r²SCAN single point with band energies, 2 runs (12 atoms, 168 k-points, spin-polarised): 5 s (bands at 18 k-points) and 19 s (bands at 159 k-points) on 16 vCPUs.", "r²SCAN0 single point with band energies, 2 runs (12 atoms, 36 k-points, bands at 1 k-point, spin-polarised): 29 to 44 s each on 16 vCPUs.", "Together these used 5.3 vCPU-hours."]}}